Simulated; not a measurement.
{"material": "amorphous Ti₈₅Te₁₅ oxide", "nominal_atomic_percent": {"O": 66.67, "Te": 5.0, "Ti": 28.33}, "how_its_cells_were_made": "The learned potential PET-MAD-S 1.6 cooled 6 melts of about 99 atoms (starting temperature 2900 to 3100 K) at 63 to 67 K/ps, with its pressure corrected to DFT's, to 45% of their starting temperature, and then to 300 K in a few ps. VASP, in r²SCAN+rVV10 without spin, then relaxed each glass's atoms and volume at 0 K. Springs kept the hot anions from pairing. So fast a quench leaves more disorder than a real glass has, and the composition may really crystallise or unmix.", "cell": "Number 4 of 6. One cell's values scatter about the glass's.", "atoms_in_the_cell": {"O": 66, "Te": 5, "Ti": 28}, "structure": {"method": "A learned potential's quench, last relaxed in r²SCAN+rVV10 by our DFT code.", "cubic_cell_side_angstrom": 10.576, "positions_angstrom": {"O": [[10.53, 4.86, 9.38], [6.16, 2.32, 7.99], [3.02, 0.46, 7.1], [0.91, 5.43, 1.12], [1.67, 4.38, 3.72], [9.99, 8.52, 4.4], [3.83, 8.04, 4.92], [4.98, 0.73, 0.01], [8.96, 6.78, 10.11], [5.58, 10.48, 8.16], [7.89, 2.05, 3.32], [10.54, 6.04, 6.66], [1.17, 1.86, 2.31], [8.19, 0.37, 8.47], [1.14, 2.96, 8.32], [4.45, 6.12, 2.97], [10.15, 7.6, 1.62], [6.99, 7.04, 1.05], [1.46, 9.85, 8.88], [3.62, 2.21, 8.9], [4.42, 3.32, 4.03], [3.52, 0.46, 2.78], [8.26, 9.24, 2.4], [4.55, 8.84, 1.75], [1.83, 9.7, 4.62], [7.68, 10.09, 5.06], [6.34, 8.28, 6.6], [4.96, 3.88, 10.1], [10.54, 1.12, 9.58], [1.6, 8.37, 6.79], [0.14, 0.78, 7.13], [8.19, 4.47, 1.0], [2.74, 3.52, 1.16], [3.96, 2.96, 6.62], [9.56, 8.71, 7.3], [7.56, 1.96, 0.15], [10.07, 0.68, 4.31], [4.06, 8.41, 9.83], [6.35, 6.27, 5.1], [4.79, 10.21, 5.61], [6.97, 9.65, 10.56], [1.57, 4.28, 6.26], [2.36, 7.57, 2.55], [7.47, 3.94, 5.89], [10.38, 2.9, 0.59], [1.14, 6.79, 4.53], [3.72, 5.34, 5.27], [5.15, 2.18, 1.87], [9.92, 3.32, 5.37], [9.2, 5.64, 4.43], [0.94, 9.96, 2.12], [6.7, 4.08, 3.36], [6.53, 7.3, 8.75], [2.23, 1.17, 0.0], [1.89, 7.91, 0.15], [6.23, 0.22, 3.1], [9.77, 3.66, 2.84], [5.98, 1.76, 5.47], [8.66, 3.25, 8.26], [1.96, 1.86, 4.88], [9.62, 9.3, 10.19], [9.34, 0.87, 1.7], [5.63, 5.2, 7.53], [2.99, 5.01, 8.44], [1.14, 6.84, 8.79], [3.82, 8.36, 7.51]], "Te": [[7.4, 5.68, 10.41], [6.99, 6.37, 6.94], [7.71, 2.33, 6.83], [6.12, 9.07, 4.79], [3.59, 7.41, 0.99]], "Ti": [[8.66, 2.66, 1.51], [1.95, 1.2, 8.72], [6.77, 0.67, 9.71], [2.98, 3.53, 5.18], [10.56, 7.88, 6.07], [8.48, 4.05, 4.15], [5.92, 2.23, 3.52], [2.32, 8.3, 8.78], [0.27, 6.6, 10.56], [1.12, 3.8, 2.0], [3.96, 2.51, 0.27], [5.3, 5.1, 4.14], [8.33, 8.5, 0.74], [10.15, 3.02, 9.28], [4.46, 3.95, 8.33], [8.47, 0.16, 3.42], [4.81, 1.2, 6.89], [0.33, 5.09, 5.02], [1.89, 0.51, 3.4], [5.35, 8.68, 8.47], [0.22, 1.68, 5.59], [2.98, 9.4, 6.0], [9.79, 10.11, 8.52], [0.54, 8.25, 2.98], [3.02, 6.7, 4.15], [1.22, 5.07, 7.98], [0.47, 0.84, 0.88], [4.99, 0.06, 1.73]]}}, "density": {"method": "The volume that VASP's r²SCAN+rVV10 gave after the learned potential's quench.", "known_error": "It was 4% from the measured density (root mean square) in 45 oxide glasses and dense films.", "g_per_cm3": 4.26}, "thermal_conductivity": {"method": "Calculated by the harmonic theory of Allen and Feldman, in r²SCAN+rVV10 without spin, by our plane-wave PAW DFT code. That relaxed the cell's atoms again at its volume, to 0.003 eV/Å, and found its force constants by perturbation theory, at 500 eV and Γ. They were interpolated to 4×4×4 wavevectors, with the long-ranged forces of the Born charges. A mode's diffusivity sums its couplings to the others by the heat flux, and we gave that sum's delta function a Gaussian's standard deviation of 1.2 meV, which is four spacings of the lower half of the modes. The modes have Bose–Einstein statistics, and the structure is frozen at every temperature. Anharmonicity, the long free paths of sound waves, any electrons' heat and a film's interfaces are left out.", "known_error": "It usually reads low, and it failed its check on films. For about 55 bulk oxide glasses at room temperature, it gave a median 0.8 of the measured value, and 0.65 to 1.1 for eight in ten. About a quarter of those were measured as diffusivities, which we multiplied by our own heat capacities. For 19 oxide and nitride films the median was 0.8 too, but that range was 0.5 to 1.6, and it predicted the changes between one laboratory's films no better than assuming none. In–Zn and In–Ga–Zn oxides read 0.45 to 0.75, and no oxide of Hf or Zr could be checked. Other temperatures are nearly unchecked, and the cold values can be much lower still, as Si₃N₄'s was at 100 K.", "cautions": ["Some of these results are doubtful; see the notes after them."], "at_300_k_w_per_m_k": 1.08, "along_x_y_and_z_at_300_k_w_per_m_k": [1.0, 1.05, 1.18], "by_temperature_w_per_m_k": {"100 K": 0.484, "150 K": 0.708, "200 K": 0.872, "250 K": 0.991, "300 K": 1.08, "400 K": 1.19, "500 K": 1.25, "600 K": 1.29}, "notes_on_the_results": {"cautions": ["In this cell, some interpolated modes away from Γ are imaginary, and are left out."]}}, "dielectric_response": {"method": "Perturbation theory in r²SCAN+rVV10 by our DFT code, on a shifted 2×2×2 mesh, with the ions' part from the harmonic modes at Γ. One soft mode can dominate that part in a cell.", "known_error": "These weren't themselves checked against measurements. In 356 oxide cells both constants were a median 2% above those of a method in VASP, whose static constant erred by about 25% against measured oxides. That one was 1.6 to 1.8 times too high for five of nine films with much La or Zr, and only 0.4 to 0.6 of the four highest measured constants, those of Nb₂O₅, SrTa₂O₆, LaLuO₃ and a bismuth borate.", "electronic_dielectric_constant": 5.49, "static_dielectric_constant": 35.8, "mean_born_charges_e": {"O": -2.62, "Te": 4.82, "Ti": 5.31}}, "run_times": ["r²SCAN+rVV10 relaxation, perturbation theory with a field and Allen–Feldman sums in our DFT code (99 atoms): 605 s on 16 vCPUs (AMD EPYC)."]}